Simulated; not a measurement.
{"formula": "Mg3P2", "space_group": "P4_2/nmc", "property": "relaxed structure and formation energy", "method": {"name": "r²SCAN", "program": "dft", "known_error": "On compounds other than oxides and halides in our tests, it missed measured formation enthalpies by 0.06 eV per atom and volumes by 1.6% on average. Its competing phases and elements may have used any of our builds. Put on one zero, their energies agreed within 0.13 meV per atom in nine of ten, but about one magnetic run in fifty ended in another state."}, "notes": ["A learned potential took the relaxation's first steps, and DFT finished it. No distortion of lower symmetry was looked for, except any that an order of spins or orbitals brings, so the crystal may be unstable against one.", "The hull is built from a list of measured and predicted phases of these elements, in the same method. Most of those were relaxed by a learned potential and then loosely by DFT, which in a few left the potential's cell as it was.", "A label such as Mg1 counts that element's sites, in the structure's order.", "The formation energy is relative to hcp Mg and black P (measured enthalpies usually start from red P or else from white P, which lies higher).", "The gap in r²SCAN is typically 20 to 30% too narrow, by our tests."], "values": {"formation_energy_eV_per_atom": -0.799, "energy_above_hull_meV_per_atom": 24, "cohesive_energy_eV_per_atom": 3.18, "band_gap_eV": 1.83, "gap_is_direct": true, "least_direct_gap_eV": 1.83, "density_g_per_cm3": 2.06, "volume_Å3_per_atom": 21.77, "magnetic_order": "none", "dimensions_of_bonding": 3, "is_polar": false, "nearest_neighbours_Å": {"Mg–P": 2.48}, "neighbours": {"Mg1": "4 P (1 at 2.54, 2 at 2.60 and 1 at 2.78 Å) [MgP₄ tetrahedron, angles 102 to 120°]", "Mg2": "4 P (1 at 2.48, 1 at 2.49 and 2 at 2.60 Å) [MgP₄ tetrahedron, angles 105 to 117°]", "Mg3": "4 P (2 at 2.56, 1 at 2.58 and 1 at 2.76 Å) [MgP₄ tetrahedron, angles 100 to 117°]", "P1": "6 Mg (2 at 2.49, 2 at 2.58 and 2 at 2.78 Å)", "P2": "6 Mg (2 at 2.48, 2 at 2.54 and 2 at 2.76 Å)", "P3": "6 Mg (2 at 2.56 and 4 at 2.60 Å)"}, "shortest_distances_of_other_pairs_Å": {"Mg–Mg": 3.15}, "lowest_mixture_of_other_formulas": [{"formula": "Mg5P4", "space_group": "Pnma", "share_of_atoms": 0.9, "formation_energy_eV_per_atom": -0.68, "structure_is_by_analogy": true}, {"formula": "Mg", "share_of_atoms": 0.1}], "energy_above_that_mixture_meV_per_atom": -187}, "measured": ["Measured on Mg3P2 (Ia-3): band gap 1.6 eV (approximate value).", "Measured on Mg3P2 (Ia-3): density 2.055 g/cm³.", "Measured on Mg3P2 (cubic, anti-Mn2O3 type, Ia-3): density 2.06 g/cm³.", "Measured on Mg3P2 (Ia-3): formation enthalpy -464.6 kJ/mol (298 K, relative to white phosphorus).", "Measured on Mg3P2 (Ia-3): formation enthalpy -464.42 kJ/mol (298 K).", "Measured on Mg3P2 (cubic, Ia-3): formation enthalpy -466 kJ/mol.", "Measured on Mg3P2 (Pn-3m): volume 20.75 Å³/atom (diffraction)."], "structure": {"origin_choice": 2, "cell": {"a": 8.485, "c": 12.095}, "sites": [["Mg", "8g", 0.25, 0.03, 0.1214], ["Mg", "8g", 0.25, 0.507, 0.3814], ["Mg", "8g", 0.25, 0.5255, 0.8582], ["P", "4c", 0.75, 0.25, 0.5026], ["P", "4d", 0.25, 0.25, 0.4794], ["P", "8f", 0.0078, 0.9922, 0.25]], "relaxed_in": "r²SCAN", "before_relaxation": {"source": "a guess, made by putting other elements into another crystal's structure, and relaxing or resizing it with learned potentials", "space_group": "P4_2/nmc", "origin_choice": 2, "cell": {"a": 8.506, "c": 12.048}, "sites": [["Mg", "8g", 0.25, 0.0282, 0.1218], ["Mg", "8g", 0.25, 0.5059, 0.3823], ["Mg", "8g", 0.25, 0.5253, 0.8583], ["P", "4c", 0.75, 0.25, 0.5025], ["P", "4d", 0.25, 0.25, 0.4808], ["P", "8f", 0.0077, 0.9923, 0.25]]}}, "notes_on_the_results": {"notes": ["Through its 4 P, Mg1 shares edges with 4 Mg, and corners with 12 Mg (Mg–P–Mg 95 to 169°). Through its 4 P, Mg2 shares edges with 5 Mg, and corners with 10 Mg (Mg–P–Mg 109 to 171°). Through its 4 P, Mg3 shares edges with 3 Mg, and corners with 14 Mg (Mg–P–Mg 94 to 171°).", "The crystal lies 24 meV per atom above another structure of this formula, a measured one (COD 1011360) in space group Ia-3. That structure has a formation energy of −0.824 eV per atom and 21.7 Å³ per atom, and is listed with 40 atoms in its primitive cell. On its own mesh of k-points, that structure's gap is 2.0 eV in r²SCAN.", "The relaxed crystal is itself among the listed phases, one built by analogy with a form of Zn₃P₂.", "No moments survive from a start with parallel spins.", "The band gap is direct, at Γ."]}, "run_times": {"relaxation_and_ground_state": ["The learned potential PET-MAD, first guess at the structure, which DFT may not use (40 atoms): 17 s on 4 vCPUs (AMD EPYC).", "r²SCAN single point, 2 runs (40 atoms): 12 s (75 k-points) and 14 s (18 k-points, spin-polarised) on 16 vCPUs (AMD EPYC).", "r²SCAN relaxation (40 atoms, 18 k-points, 4 steps): 13 s on 16 vCPUs (AMD EPYC).", "r²SCAN single point with band energies, 2 runs (40 atoms, 18 k-points): 10 s (bands at 4 k-points) and 13 s (bands at 15 k-points) on 16 vCPUs (AMD EPYC).", "Together these used 18 vCPU-minutes."]}}